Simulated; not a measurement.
{"formula": "Tl3(SeO4)F", "space_group": "P-43m", "property": "relaxed structure and formation energy", "method": {"name": "r²SCAN", "program": "our DFT code", "known_error": "On oxides and halides in our tests, it missed measured formation enthalpies by 0.07 eV per atom and volumes by 1% on average. Its competing phases and elements may have used any of our builds. Put on one zero, their energies agreed within 0.13 meV per atom in nine of ten, but about one magnetic run in fifty ended in another state."}, "notes": ["A learned potential took the relaxation's first steps, and DFT finished it. No distortion of lower symmetry was looked for, except any that an order of spins or orbitals brings, so the crystal may be unstable against one.", "The values with spin–orbit coupling rest on a further run, with no atom moved. All the others leave it out. In our tests on six compounds, our DFT code and VASP differed by 0.01 eV per atom on average in the coupling's effect on the formation energy.", "The hull is built from a list of measured and predicted phases of these elements, in the same method. Most of those were relaxed by a learned potential and then loosely by DFT, which in a few left the potential's cell as it was.", "Without spin–orbit coupling, which lowers free atoms of Tl, Pb, Bi and Po, the cohesive energy is too high.", "Our list of phases has no other structure of this formula, so none was compared.", "The gap in r²SCAN is typically 20 to 30% too narrow, by our tests.", "With spin–orbit coupling a gap in r²SCAN is usually too narrow, so it needn't be nearer the real one than the gap without."], "structure": {"cell": {"a": 5.688}, "sites": [["Tl", "3c", 0, 0.5, 0.5], ["Se", "1a", 0, 0, 0], ["O", "4e", 0.1677, 0.1677, 0.1677], ["F", "1b", 0.5, 0.5, 0.5]], "relaxed_in": "r²SCAN", "before_relaxation": {"source": "a calculated one, made by putting other elements into a structure from the Materials Project or the Crystallography Open Database and relaxing it with the learned potential PET-OMat", "space_group": "P-43m", "cell": {"a": 5.795}, "sites": [["Tl", "3c", 0, 0.5, 0.5], ["Se", "1a", 0, 0, 0], ["O", "4e", 0.1678, 0.1678, 0.1678], ["F", "1b", 0.5, 0.5, 0.5]]}}, "values": {"formation_energy_eV_per_atom": -1.096, "energy_above_hull_meV_per_atom": 30, "cohesive_energy_eV_per_atom": 3.43, "band_gap_eV": 2.82, "gap_is_direct": false, "least_direct_gap_eV": 3.3, "density_g_per_cm3": 6.99, "volume_Å3_per_atom": 20.45, "magnetic_order": "none", "formation_energy_with_spin_orbit_eV_per_atom": -1.033, "band_gap_with_spin_orbit_eV": 2.67, "least_direct_gap_with_spin_orbit_eV": 3.15, "dimensions_of_bonding": 3, "is_polar": false, "nearest_neighbours_Å": {"Se–O": 1.65, "Tl–F": 2.84, "Tl–O": 2.84}, "neighbours": {"Tl": "4 O at 2.84 Å and 2 F at 2.84 Å", "Se": "4 O at 1.65 Å [SeO₄ tetrahedron]", "O": "1 Se at 1.65 Å and 3 Tl at 2.84 Å", "F": "6 Tl at 2.84 Å"}, "lowest_mixture_of_other_formulas": [{"formula": "Tl2SeO4", "space_group": "P2_12_12_1", "share_of_atoms": 0.778, "formation_energy_eV_per_atom": -0.91, "structure_is_from": "the Materials Project"}, {"formula": "TlF", "space_group": "Pbcm", "share_of_atoms": 0.222, "formation_energy_eV_per_atom": -1.882, "structure_is_from": "the Materials Project"}], "energy_above_that_mixture_meV_per_atom": 30}, "notes_on_the_results": {"notes": ["Through its 4 O and 2 F, Tl shares edges with 8 Tl, and corners with 2 Tl (Tl–F–Tl 180°) and 4 Se. Through its 4 O, Se shares corners with 12 Tl.", "The formation energy is relative to hcp Tl, trigonal Se, O₂ molecules and F₂ molecules.", "No moments survive from a start with parallel spins.", "The band gap is indirect, from X to R. The least direct gap lies at M."]}, "run_times": {"relaxation_and_ground_state": ["Our DFT code, r²SCAN single point, 2 runs (9 atoms): 5 s (32 k-points) and 11 s (54 k-points, spin-polarised) on 4 vCPUs (Intel Xeon).", "Our DFT code, r²SCAN relaxation, 2 runs (9 atoms): 10 s (54 k-points, 5 steps) and 13 s (256 k-points, 2 steps) on 4 vCPUs (Intel Xeon).", "Our DFT code, r²SCAN single point with band energies, 2 runs (9 atoms, 54 k-points): 9 s (bands at 28 k-points) and 10 s (bands at 27 k-points) on 4 vCPUs (Intel Xeon).", "Our DFT code, r²SCAN+SOC single point with band energies (9 atoms, 32 k-points, bands at 8 k-points): 11 s on 4 vCPUs (Intel Xeon).", "Our DFT code, r²SCAN+SOC single point with band energies (9 atoms, 32 k-points, with a search for the band edges over many further k-points): 6 s on 16 vCPUs (Intel Xeon).", "Together these used 6.2 vCPU-minutes."]}}